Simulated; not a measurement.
{"formula": "Hf3Co2Pd", "space_group": "P4/mmm", "property": "orbital make-up of the electronic states", "method": {"name": "r²SCAN, with Löwdin's projections of the states", "program": "our DFT code", "known_error": "In our tests on 61 crystals, our DFT code and VASP agreed within 0.05 eV on a centre and 1 point on a share nine times in ten, but another choice of orbitals often changes a share by 10 to 60% of itself, and typically moves a centre by 0.1 eV, or by 0.3 for an early metal's d and 0.7 for a metal's p."}, "notes": ["Our DFT code projects the states on free atoms' orbitals, made orthogonal by Löwdin's method, and our own script averages over energy, so counts and shares are approximate.", "A shell's centre is the mean energy of the middle 80% of its filled states, over all its element's atoms, and its marks are the means around their 10% and 90% points. Its count includes its share of the bonds, so a formally empty shell has one too.", "Energies are from the Fermi level, and states are counted down to −12 eV, or −17 for Hf 5d. A shell may have gaps between its marks, so its centre is a mean and needn't be a level. Weight in a distant band can pull a mark far out, and the centre too.", "Densities of states are of both spins, and are converged to about 5%, except beside narrow peaks and in dips. Those at the Fermi level are averaged over about 0.1 eV, so beside a steep edge they take in its tail.", "The rest of the states lies in shells that aren't named, such as most elements' outer s, or in no orbital, as between the atoms. Most metals' empty p shells aren't projected on, so their neighbours' counts and shares take in part of that weight.", "These states are calculated without spin–orbit coupling, which would split Hf 5d.", "The remaining notes are on the crystal's structure and ground state.", "r²SCAN puts the magnetic metals Cr, Fe and Co too low in energy beside many of their compounds, so one that has been made can seem unstable, most of all where that element is among its competing phases.", "r²SCAN can give a metal moments that are too large, or that the real one lacks, and can choose the wrong order."], "values": {"filled_shells": {"Hf 5d": {"electrons_per_atom": 3.1, "centre_eV": -2.66, "lower_mark_eV": -4.9, "upper_mark_eV": -0.5}, "Co 3d": {"electrons_per_atom": 7.7, "centre_eV": -2.6, "lower_mark_eV": -4.0, "upper_mark_eV": -1.5}, "Pd 4d": {"electrons_per_atom": 9.2, "centre_eV": -3.99, "lower_mark_eV": -5.1, "upper_mark_eV": -2.3}}, "states_at_the_fermi_level_per_eV_per_atom": 0.61, "mean_states_per_eV_per_atom_in_ranges_from_the_fermi_level": {"−1.5 to 0 eV": 0.6, "−0.3 to 0 eV": 0.64, "0 to 0.3 eV": 0.59, "0 to 1.5 eV": 0.89}, "shares_at_the_fermi_level_percent": {"Hf 5d": 62, "Co 3d": 13, "Pd 4d": 7, "the rest": 18}, "states_at_the_fermi_level_per_eV_per_atom_of_its_element": {"Hf 5d": 0.76, "Co 3d": 0.24, "Pd 4d": 0.27}}, "structure": {"cell": {"a": 3.175, "c": 9.912}, "sites": [["Hf", "1a", 0, 0, 0], ["Hf", "2g", 0, 0, 0.32], ["Co", "2h", 0.5, 0.5, 0.1598], ["Pd", "1d", 0.5, 0.5, 0.5]], "relaxed_in": "r²SCAN", "starting_structure": "a calculated one from the Alexandria database"}, "ground_state": {"method": "r²SCAN", "program": "our DFT code", "energy_above_hull_meV_per_atom": 36, "magnetic_order": "antiferromagnetic"}, "notes_on_the_results": {"notes": ["Within 1.5 eV of the Fermi level the density of states, per eV and atom and averaged over about 0.1 eV, is highest (1.34) at the upper end of that range. Within 1.5 eV of the Fermi level it is lowest (0.34) at −0.70 eV."]}, "run_times": {"this_property": ["Our DFT code, r²SCAN single point with density of states (12 atoms, 363 k-points, 1,764-point k-mesh for the density of states, spin-polarised): 52 s on 16 vCPUs (AMD EPYC)."]}}